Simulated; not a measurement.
{"formula": "Ti4GeSi3", "space_group": "P2_1/m", "property": "dilute substitutional solute", "of": {"solute": "Te"}, "method": {"name": "r²SCAN supercell, relaxed in a fixed cell and corrected for its strain", "program": "dft", "known_error": "In pure non-magnetic metals, plain r²SCAN missed 22 measured heats of solution by 0.13 eV on average and up to 0.5, 32 changes of volume by 0.6 Å³ and up to 3.8, with transition metals' the worst, and 18 bindings with a vacancy by 0.07 eV and up to 0.2, and all three heats at saturation were 0.3 to 0.7 eV too high; no compound was checked."}, "notes": ["One atom of Te took the place of one of Si or Ge or Ti in a supercell of 96 atoms that repeats every 10.0 Å, and the atoms were relaxed in the fixed cell. Each of eight unlike sites was calculated.", "No site between the atoms was calculated. Each relaxation kept its starting symmetry, so a lower form with less would have been missed. Zero-point motion and the entropy of vibrations are left out.", "An element's sites are numbered in the order in which the structure lists them."], "values": {"replaces": "Si", "site": ["Si", "2e", 0.8465, 0.25, 0.2735], "heat_of_solution_from_its_element_eV": 1.86, "chemical_potential_of_the_replaced_atom_for_that_heat_from_its_element_eV": -0.27, "heat_of_solution_at_saturation_eV": 2.43, "change_of_volume_Å3_per_solute_atom": 11.4}, "structure": {"cell": {"a": 5.018, "b": 3.649, "c": 13.133, "beta": 90.07}, "sites": [["Ti", "2e", 0.1252, 0.25, 0.0842], ["Ti", "2e", 0.1288, 0.25, 0.5871], ["Ti", "2e", 0.3662, 0.25, 0.8399], ["Ti", "2e", 0.3715, 0.25, 0.3413], ["Ge", "2e", 0.847, 0.25, 0.7737], ["Si", "2e", 0.6423, 0.25, 0.0223], ["Si", "2e", 0.6446, 0.25, 0.5214], ["Si", "2e", 0.8465, 0.25, 0.2735]], "relaxed_in": "r²SCAN", "starting_structure": "an ordered model of a disordered alloy, made by putting other elements into a structure from the Materials Project or the Crystallography Open Database and relaxing it with the learned potential PET-OMat"}, "ground_state": {"method": "r²SCAN", "program": "dft", "energy_above_hull_meV_per_atom": 14, "magnetic_order": "none"}, "notes_on_the_results": {"notes": ["Its heat of solution on Si3 is 1.86 eV, counted from trigonal Te (space group P3_121). That is for the growth of the host that favours the solute most, with a chemical potential, counted from the element at 0 K, of −0.27 eV for Si, in equilibrium with solid Ti₅Ge₄ from the Materials Project and solid TiSi from the Materials Project. It would be 1.93 eV on Ge, 2.12 eV on Si2, 2.17 eV on Si1, 3.89 eV on Ti1, 3.98 eV on Ti2, 4.13 eV on Ti4 and 4.42 eV on Ti3, in the growth that favours each. At saturation the heat on Si3 is 2.43 eV, with chemical potentials, counted from the elements at 0 K, of −0.58 eV for Te and −0.27 eV for Si, in equilibrium with solid Ti₅Ge₄ from the Materials Project, solid TiSi from the Materials Project and solid TiTe₂ from the Materials Project. The higher that is, the less dissolves.", "Relaxing moves the nearest atoms: 2 Ge by 0.18 Å outwards on average; 7 Ti by between 0.02 Å inwards and 0.20 Å outwards. By the cell's stress and the host's bulk modulus, each atom of Te would swell the crystal by 11.4 Å³, or 76% of a mean atom's volume. For the fixed cell's strain, 0.03 eV has been taken off its energy there. For so large a misfit, larger cells changed the heats by up to 0.2 eV in our tests. No moment was put on the solute."]}, "run_times": {"this_property": ["Choice of a supercell: 2 s on 16 vCPUs (AMD EPYC).", "r²SCAN single point, 19 runs: from 19 s (16 atoms, 576 k-points) to 6.0 min (96 atoms, 96 k-points) on 16 vCPUs (AMD EPYC), summing to 55 min.", "r²SCAN relaxation in a fixed cell, 16 runs (96 atoms, 12 k-points): from 62 s (4 steps) to 2.6 min (7 steps) on 16 vCPUs (AMD EPYC), summing to 26 min.", "Together these used 22 vCPU-hours.", "Its runs, timed or not, include those on the perfect crystal, but not any shared ones behind its elements' energies and its competing phases."]}}